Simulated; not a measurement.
{"formula": "Cs2RhU3O12", "space_group": "R-3m", "property": "altermagnetism and spin splitting", "method": {"name": "r²SCAN", "program": "dft", "known_error": "Its classing of a given order agreed with a second analysis for all 137 antiferromagnets in our tests, so it is as sure as the calculated order and structure."}, "notes": ["These values belong to the calculated collinear order, which may well not be the real one, and another order would have others.", "The values leave out spin–orbit coupling.", "The remaining notes are on the crystal's structure and ground state.", "The magnetic orders were compared without spin–orbit coupling, which is strong on Rh, and can change which is lowest.", "r²SCAN can choose the wrong magnetic order, or give one to a crystal that really has none."], "caution": "The crystal's structure or ground state is in some doubt; see the notes after the results.", "values": {"is_altermagnet": false, "largest_spin_moment_within_a_sphere_μB": 0.5}, "structure": {"cell": {"a": 7.881, "c": 17.955}, "sites": [["Cs", "6c", 0, 0, 0.3717], ["Rh", "3a", 0, 0, 0], ["U", "9d", 0.5, 0, 0.5], ["O", "18h", 0.1192, 0.8808, 0.9386], ["O", "18h", 0.127, 0.873, 0.1949]], "relaxed_in": "r²SCAN", "starting_structure": "a calculated one from the Alexandria database"}, "ground_state": {"method": "r²SCAN", "program": "dft", "energy_above_hull_meV_per_atom": 34, "magnetic_order": "antiferromagnetic"}, "notes_on_the_results": {"notes": ["In the calculated order, spins are opposed in 1/3 of the Rh–Rh pairs at 7.52 Å and in 2/3 at 7.88 Å. The real crystal's pattern can be another.", "It isn't an altermagnet, since a translation takes one spin's atoms to the other's, which makes the two spins' bands the same at every k-point. None of the orders that were searched is one.", "The remaining notes are on the crystal's structure and ground state.", "A distortion to a lower symmetry shifts atoms by up to 0.04 Å, which is averaged out in the structure that is given.", "The ground state's band edges weren't searched for again with spin–orbit coupling, so its gap with that may be too wide.", "Without a U, the gap in r²SCAN of a compound with moments on an open d shell can be several times too narrow."]}}